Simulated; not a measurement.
{"formula": "TcH3C2O2Cl2", "space_group": "P-1", "property": "Bader charges", "method": {"name": "r²SCAN+rVV10, with Bader's analysis of the density", "program": "our DFT code", "known_error": "In our tests on over 100 crystals, our DFT code's and VASP's mean charges of an element differed by 0.01 e in the median, and by about 0.3 e at most, in perchlorates, where our DFT code's match a calculation with all the electrons."}, "notes": ["Sites are numbered by element in the order of the structure's list, and are given only where an element's atoms differ by 0.05 e or more.", "A Bader charge is not an oxidation state: in a salt it's usually smaller, and in an alloy it also counts how the atoms share the space.", "Our own script averages the atoms' charges, and gives any maximum of the density on a bond between two like atoms of a non-metal or metalloid to those atoms.", "The remaining notes are on the crystal's structure and ground state.", "Without a U, the gap in r²SCAN+rVV10 of a compound with moments on an open d shell can be several times too narrow.", "r²SCAN+rVV10 can choose the wrong magnetic order, or give one to a crystal that really has none."], "structure": {"cell": {"a": 6.096, "b": 6.379, "c": 8.077, "alpha": 111.21, "beta": 97, "gamma": 108.58}, "sites": [["Tc", "2i", 0.1638, 0.0239, 0.4586], ["H", "2i", 0.2379, 0.7792, -0.031], ["H", "2i", 0.5219, 0.7583, 0.9555], ["H", "2i", 0.3416, 0.6225, 0.0777], ["C", "2i", 0.2158, 0.432, 0.7895], ["C", "2i", 0.3398, 0.6641, 0.9578], ["O", "2i", 0.0068, 0.6922, 0.2401], ["O", "2i", 0.3324, 0.3535, 0.6783], ["Cl", "2i", 0.135, 0.2025, 0.2613], ["Cl", "2i", 0.355, 0.8554, 0.6101]], "relaxed_in": "r²SCAN+rVV10", "starting_structure": "a measured one from the Crystallography Open Database"}, "values": {"mean_charges_e": {"Tc": 1.5, "H": 0.09, "C": 0.79, "O": -1.18, "Cl": -0.49}, "charges_of_unlike_sites_e": {"C1": 1.6, "C2": -0.02}, "mean_basin_volumes_Å3": {"Tc": 12.9, "H": 6.2, "C": 7.5, "O": 14.6, "Cl": 29.0}}, "ground_state": {"method": "r²SCAN+rVV10", "program": "our DFT code", "energy_above_hull_meV_per_atom": 75, "magnetic_order": "antiferromagnetic"}, "run_times": {"this_property": ["Our DFT code, r²SCAN+rVV10 single point with Bader charges (40 atoms, 80 k-points, spin-polarised): 88 s on 16 vCPUs (AMD EPYC)."]}}